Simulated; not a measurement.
{"formula": "ScZrCoRu", "space_group": "F-43m", "property": "magnetic ground state among collinear orders", "method": {"name": "r²SCAN", "program": "our DFT code", "known_error": "On metals of V to Ni other than oxides and halides in our tests, it told rightly whether a magnet has a net moment or is an antiferromagnet in 82 of 96, made strong magnets' net moments 14% too large on average, and gave moments to 13 of 22 that have no magnetic order. Its competing phases and elements may have used any of our builds. Put on one zero, their energies agreed within 0.13 meV per atom in nine of ten, but about one magnetic run in fifty ended in another state."}, "notes": ["The moments are spins alone, and a site's is that within a sphere whose radius is about 0.4 of its atom's shortest bond.", "r²SCAN puts the magnetic metals Cr, Fe and Co too low in energy beside many of their compounds, so one that has been made can seem unstable, most of all where that element is among its competing phases.", "Plain r²SCAN's moments in the antiferromagnetic metals that we tested were about right where the measured ones are large, but 1 to 2 μB too high where those are about 2 μB or less. Plain r²SCAN also gives moments, small or large, to many metals that have no magnetic order."], "caution": "Some of these results are doubtful; see the notes after them.", "structure": {"cell": {"a": 6.407}, "sites": [["Sc", "4a", 0, 0, 0], ["Zr", "4b", 0.5, 0.5, 0.5], ["Co", "4c", 0.25, 0.25, 0.25], ["Ru", "4d", 0.75, 0.75, 0.75]], "relaxed_in": "r²SCAN", "starting_structure": "a calculated one from the Alexandria database"}, "values": {"magnetic_order": "antiferromagnetic", "kind_of_order_is_decided_in_this_method": true, "net_moment_μB_per_formula_unit": 0.0, "site_moments_μB": {"Co": [1.31, -1.31], "Ru": [0.14, -0.14]}, "list_of_orders": [{"order": "the ground state's order (spins opposed in 2/3 of the Co–Co pairs at 4.53 Å and none at 6.41 Å)", "energy_meV_per_magnetic_atom": -56}, {"order": "spins opposed in 2/3 of the Co–Co pairs at 4.53 Å and 1/3 at 6.41 Å", "energy_meV_per_magnetic_atom": -9.2}, {"order": "parallel spins", "energy_meV_per_magnetic_atom": 0}, {"order": "spins opposed in half of the Co–Co pairs at 4.53 Å and all at 6.41 Å", "energy_meV_per_magnetic_atom": 110}]}, "ground_state": {"method": "r²SCAN", "program": "our DFT code", "energy_above_hull_meV_per_atom": 11}, "repeats": [{"of": "relaxation and ground state", "report": ["VASP relaxed ScZrCoRu again in r²SCAN, from our DFT code's structure but with its own starting spins, with VASP's own PAW files and energies of the elements. Our DFT code's values are in brackets.", "It has space group F-43m, with a = 6.407 Å (6.407 Å).", "Formation energy: −0.521 eV per atom (−0.520).", "Volume: 16.44 Å³ per atom (16.44).", "Gap: 0.00 eV (0.00).", "Net moment: 0.00 μB per formula unit (0.00).", "Largest site moment: 1.32 μB (1.31).", "Magnetism: antiferromagnetic, with no net moment. Spins are opposed in 2/3 of the Co–Co pairs at 4.53 Å and in none at 6.41 Å. The spins form alternating (100) layers, 3.2 Å apart. The moments within atomic spheres, whose radii are about 0.4 of each atom's shortest bond and so grow with it, are Co ±1.32, Ru ±0.15 μB.", "This is the lowest state found from five collinear starts. On the structure relaxed from parallel spins, rougher runs with fewer k-points give the states these energies in meV per Co, by the share of Co–Co pairs that are opposed: this order (2/3 at 4.53 Å and none at 6.41 Å), −59; 2/3 at 4.53 Å and 1/3 at 6.41 Å, −15.9; parallel, 0; half at 4.53 Å and all at 6.41 Å, +108. With each relaxed and with the full k-points, this state lies 55 meV per Co below parallel spins. The list leaves out the state without moments, which lies at +176.", "This order strains the crystal by up to 0.2%, which is averaged out in the structure above."], "run_times": {"this_calculation": ["VASP, r²SCAN single point, 6 runs (light settings): from 63 s (4 atoms, 8×8×8 k-mesh) to 17 min (8 atoms, 256 k-points, spin-polarised) on 4 vCPUs (AMD EPYC), summing to 44 min.", "VASP, r²SCAN single point, 2 runs (spin-polarised): 7.2 min (8 atoms, 360 k-points) and 23 min (16 atoms, 128 k-points, light settings) on 16 vCPUs (AMD EPYC).", "The learned potential PET-OMat, finite-difference Hessian to precondition DFT's relaxation, 3 runs: from 8 s (4 atoms) to 14 s (8 atoms) on 4 vCPUs (AMD EPYC), summing to 30 s.", "VASP, r²SCAN relaxation (4 atoms, 7×7×7 k-mesh, spin-polarised, 4 steps): 6.8 min on 4 vCPUs (AMD EPYC).", "VASP, r²SCAN relaxation, 2 runs (spin-polarised, 2 steps): 5.9 min (4 atoms, 12×12×12 k-mesh) and 14 min (8 atoms, 360 k-points) on 16 vCPUs.", "VASP, r²SCAN single point with band energies (8 atoms, 360 k-points, bands at 90 k-points, spin-polarised): 16 min on 16 vCPUs (AMD EPYC).", "Together these used 21 vCPU-hours."]}}], "notes_on_the_results": {"notes": ["By their coarse meshes of k-points, the list's energies can be several meV off.", "Spins are opposed in 2/3 of the Co–Co pairs at 4.53 Å and in none at 6.41 Å. The spins form alternating (100) layers, 3.2 Å apart.", "This is the lowest state found from five collinear starts. The list's distances and energies, per Co, are from rougher runs with fewer k-points, on the structure relaxed from parallel spins. With the two compared states relaxed and with the full k-points, this state lies 56 meV per Co below parallel spins. The list leaves out the state without moments, which lies at +161."]}}